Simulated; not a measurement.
{"formula": "LaY3Te4", "space_group": "Cmmm", "property": "plasma frequency and Fermi velocity", "method": {"name": "r²SCAN+rVV10", "program": "The DFT code and BoltzTraP2 26.3.1", "known_error": "In our tests on 28 metals, its plasma frequencies missed the measured ones by 13% in the median and were mostly too high, most of all in the magnets Fe and FeSn, at 1.7 and 2.6 times the measured."}, "notes": ["BoltzTraP2 interpolated the bands from 6996 irreducible k-points. The sums over the Fermi surface are at 300 K, without spin–orbit coupling. The plasma frequency is Drude's, unscreened. All electrons are taken to have one mean free path λ, which isn't calculated. Correlations that make electrons heavier are left out."], "structure": {"cell": {"a": 8.824, "b": 12.443, "c": 4.387}, "sites": [["La", "2a", 0, 0, 0], ["Y", "2b", 0.5, 0, 0], ["Y", "4f", 0.25, 0.25, 0.5], ["Te", "4h", 0.2613, 0, 0.5], ["Te", "4i", 0, 0.2556, 0]], "relaxed_in": "r²SCAN+rVV10", "starting_structure": "a calculated one from the Alexandria database"}, "values": {"plasma_frequency_eV": 5.2, "rms_fermi_velocity_1e5_m_per_s": 7.21, "resistivity_times_mean_free_path_1e-16_ohm_m2": 13.7, "lowest_plasma_frequency_eV": 5.16, "highest_plasma_frequency_eV": 5.23, "resistivity_times_mean_free_path_along_best_axis_1e-16_ohm_m2": 13.5, "resistivity_times_mean_free_path_along_worst_axis_1e-16_ohm_m2": 14.0}, "ground_state": {"method": "r²SCAN+rVV10", "program": "dft", "energy_above_hull_meV_per_atom": 33, "magnetic_order": "none"}, "notes_on_the_results": {"notes": ["The plasma frequency is 5.23 eV along b, 5.21 along a and 5.16 along c, with a root mean square of 5.20. On their own k-mesh, these sums have 0.60 states per eV and atom at the Fermi level.", "The resistivity times λ is 13.5 × 10⁻¹⁶ Ω m² along b, 13.7 along a and 14.0 along c, with a harmonic mean of 13.7."]}, "run_times": {"this_property": ["r²SCAN+rVV10 single point with band energies, 15 runs (8 atoms, 225 k-points): from 10 s (bands at 65 k-points) to 46 s (bands at 1,749 k-points) on 16 vCPUs (AMD EPYC), summing to 6.5 min.", "BoltzTraP2, band interpolation and Boltzmann transport, 5 runs (8 atoms, 6 bands): from 7 s (65 irreducible k-points) to 51 s (2,533 irreducible k-points) on 4 vCPUs (AMD EPYC), summing to 84 s.", "BoltzTraP2, band interpolation and Boltzmann transport (8 atoms, 6 bands, 6,996 irreducible k-points): 2.4 min on 32 vCPUs (Intel Xeon).", "Together these used 3.1 vCPU-hours."]}}